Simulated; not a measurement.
{"formula": "V2ZnC", "space_group": "R3m", "property": "orbital make-up of the electronic states", "method": {"name": "r²SCAN, with Löwdin's projections of the states", "program": "our DFT code", "known_error": "In our tests on 61 crystals, our DFT code and VASP agreed within 0.05 eV on a centre and 1 point on a share nine times in ten, but another choice of orbitals often changes a share by 10 to 60% of itself, and typically moves a centre by 0.1 eV, or by 0.3 for an early metal's d and 0.7 for a metal's p."}, "notes": ["Our DFT code projects the states on free atoms' orbitals, made orthogonal by Löwdin's method, and our own script averages over energy, so counts and shares are approximate.", "A shell's centre is the mean energy of the middle 80% of its filled states, over all its element's atoms, and its marks are the means around their 10% and 90% points. Its count includes its share of the bonds, so a formally empty shell has one too.", "In our tests against measurement (in arXiv:1505.05245 and arXiv:2007.11150), r²SCAN put the d states of Zn and Cd 1.6 to 3.2 eV too high.", "Energies are from the Fermi level, and states are counted down to −17 eV. A shell may have gaps between its marks, so its centre is a mean and needn't be a level. Weight in a distant band can pull a mark far out, and the centre too.", "Densities of states are of both spins, and are converged to about 5%, except beside narrow peaks and in dips. Those at the Fermi level are averaged over about 0.1 eV, so beside a steep edge they take in its tail.", "The rest of the states lies in shells that aren't named, such as most elements' outer s, or in no orbital, as between the atoms. Most metals' empty p shells aren't projected on, so their neighbours' counts and shares take in part of that weight."], "structure": {"cell": {"a": 2.883, "c": 19.681}, "sites": [["V", "3a", 0, 0, 0], ["V", "3a", 0, 0, 0.2211], ["Zn", "3a", 0, 0, 0.4433], ["C", "3a", 0, 0, 0.6108]], "relaxed_in": "r²SCAN", "starting_structure": "a calculated one from the Alexandria database"}, "values": {"filled_shells": {"V 3d": {"electrons_per_atom": 4.0, "centre_eV": -2.34, "lower_mark_eV": -6.3, "upper_mark_eV": -0.3}, "Zn 3d": {"electrons_per_atom": 9.9, "centre_eV": -6.93, "lower_mark_eV": -7.3, "upper_mark_eV": -6.6}, "C 2p": {"electrons_per_atom": 3.3, "centre_eV": -4.57, "lower_mark_eV": -6.1, "upper_mark_eV": -3.2}}, "states_at_the_fermi_level_per_eV_per_atom": 0.43, "mean_states_per_eV_per_atom_in_ranges_from_the_fermi_level": {"−1.5 to 0 eV": 0.71, "−0.3 to 0 eV": 0.64, "0 to 0.3 eV": 0.52, "0 to 1.5 eV": 0.64}, "shares_at_the_fermi_level_percent": {"V 3d": 92, "C 2p": 1, "Zn 3d": 1, "the rest": 7}, "states_at_the_fermi_level_per_eV_per_atom_of_its_element": {"V 3d": 0.79, "Zn 3d": 0.012, "C 2p": 0.018}}, "ground_state": {"method": "r²SCAN", "program": "our DFT code", "energy_above_hull_meV_per_atom": 29, "magnetic_order": "none"}, "notes_on_the_results": {"notes": ["Within 1.5 eV of the Fermi level the density of states, per eV and atom and averaged over about 0.1 eV, is highest (1.12) at −1.10 eV. It stays above half of that from −1.28 to −0.08 eV. Within 1.5 eV of the Fermi level it is lowest (0.40) at +0.05 eV.", "The remaining notes are on the crystal's structure and ground state.", "Another structure of this formula, one from OQMD in space group P6_3/mmc, lies 23 meV per atom below the crystal."]}, "run_times": {"this_property": ["Our DFT code, r²SCAN single point with density of states (4 atoms, 14×14×14 k-mesh, 26×26×26 k-mesh for the density of states): 22 s on 16 vCPUs (AMD EPYC)."]}}